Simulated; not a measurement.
{"formula": "C8H6ClF3N2O4", "space_group": "P-1", "property": "relaxed structure and formation energy", "method": {"name": "r²SCAN+rVV10", "program": "dft", "known_error": "On molecular and organic crystals with hydrogen in our tests, none with a Hubbard U, it put 14 formation energies 0.1 eV per atom below their measured enthalpies, and made volumes 5% too small, on average. Its competing phases and elements may have used any of our builds. Put on one zero, their energies agreed within 0.13 meV per atom in nine of ten, but about one magnetic run in fifty ended in another state."}, "notes": ["The hull is built from a list of measured and predicted phases of these elements, in the same method. Most of those were relaxed by a learned potential and then loosely by DFT, which in a few left the potential's cell as it was.", "The formation energy leaves out zero-point energy, which matters with so much hydrogen, and in our tests those of compounds rich in N–H bonds lay 0.06 to 0.19 eV per atom below their measured enthalpies.", "The cohesive energy is relative to free atoms, and not to free molecules.", "An organic compound can lie far above the hull and still keep, since its bonds change only over high barriers.", "The groups are judged by their atoms' distances, and leave out bonds to metals.", "A label such as C1 counts that element's sites, in the structure's order.", "The formation energy is relative to graphite, H₂ molecules, O₂ molecules, N₂ molecules, Cl₂ molecules and F₂ molecules.", "Our list of phases has no other structure of this formula, so none was compared.", "In a crystal of molecules, the gap in r²SCAN+rVV10 was typically 35 to 45% narrower than by G₀W₀ in our tests."], "structure": {"cell": {"a": 7.201, "b": 8.843, "c": 9.148, "alpha": 62.73, "beta": 81.31, "gamma": 77.79}, "sites": [["C", "2i", 0.2194, 0.3004, 0.4492], ["C", "2i", 0.2373, 0.2097, 0.3424], ["C", "2i", 0.2325, 0.1742, 0.9706], ["C", "2i", 0.2427, 0.1617, 0.1264], ["C", "2i", 0.2505, 0.0199, 0.9617], ["C", "2i", 0.2676, 0.002, 0.2665], ["C", "2i", 0.2791, 0.8599, 0.1013], ["C", "2i", 0.2882, 0.847, 0.2566], ["H", "2i", 0.2058, 0.4169, 0.106], ["H", "2i", 0.2109, 0.2975, 0.8631], ["H", "2i", 0.2426, 0.0207, 0.8443], ["H", "2i", 0.2817, 0.952, 0.5201], ["H", "2i", 0.2937, 0.7436, 0.0862], ["H", "2i", 0.3075, 0.7243, 0.3645], ["O", "2i", 0.1656, 0.623, 0.9363], ["O", "2i", 0.1874, 0.6522, 0.6637], ["O", "2i", 0.3445, 0.823, 0.7255], ["O", "2i", 0.4565, 0.5226, 0.8253], ["N", "2i", 0.226, 0.2864, 0.1805], ["N", "2i", 0.262, 0.0391, 0.3989], ["Cl", "2i", 0.2897, 0.6527, 0.7877], ["F", "2i", 0.0919, 0.2388, 0.5759], ["F", "2i", 0.1649, 0.469, 0.3628], ["F", "2i", 0.3849, 0.2747, 0.5147]], "relaxed_in": "r²SCAN+rVV10", "before_relaxation": {"source": "a measured one from the Crystallography Open Database", "space_group": "P-1", "cell": {"a": 7.627, "b": 9.061, "c": 9.384, "alpha": 61.8, "beta": 81.98, "gamma": 75.85}, "sites": [["C", "2i", 0.2188, 0.3043, 0.4386], ["C", "2i", 0.2361, 0.2152, 0.3364], ["C", "2i", 0.2423, 0.1763, 0.9752], ["C", "2i", 0.2452, 0.1657, 0.1279], ["C", "2i", 0.2571, 0.0252, 0.9716], ["C", "2i", 0.2622, 0.0108, 0.2672], ["C", "2i", 0.2752, 0.8687, 0.1117], ["C", "2i", 0.2786, 0.8568, 0.2616], ["H", "2i", 0.2198, 0.398, 0.1148], ["H", "2i", 0.2309, 0.2801, 0.8815], ["H", "2i", 0.2552, 0.0263, 0.8723], ["H", "2i", 0.2625, 0.9751, 0.4955], ["H", "2i", 0.2852, 0.7692, 0.1024], ["H", "2i", 0.291, 0.7524, 0.3547], ["O", "2i", 0.1756, 0.6339, 0.9364], ["O", "2i", 0.1803, 0.678, 0.6699], ["O", "2i", 0.3411, 0.827, 0.731], ["O", "2i", 0.4388, 0.5359, 0.8218], ["N", "2i", 0.2305, 0.2901, 0.1774], ["N", "2i", 0.2553, 0.0483, 0.3948], ["Cl", "2i", 0.2821, 0.6683, 0.7898], ["F", "2i", 0.0973, 0.2529, 0.5564], ["F", "2i", 0.1713, 0.4705, 0.3513], ["F", "2i", 0.3731, 0.2695, 0.5094]]}}, "values": {"formation_energy_eV_per_atom": -0.395, "energy_above_hull_meV_per_atom": 521, "cohesive_energy_eV_per_atom": 4.59, "band_gap_eV": 3.49, "gap_is_direct": true, "least_direct_gap_eV": 3.49, "density_g_per_cm3": 1.88, "volume_Å3_per_atom": 10.52, "magnetic_order": "none", "covalent_groups_of_non_metals_per_formula_unit": {"C8H6F3N2": 1, "ClO4": 1}, "dimensions_of_bonding": 0, "is_polar": false, "nearest_neighbours_Å": {"H–N": 1.03, "C–H": 1.08, "C–N": 1.32, "C–F": 1.33, "O–Cl": 1.44}, "neighbours": {"C1": "3 F (1 at 1.33 and 2 at 1.34 Å) and 1 C at 1.50 Å", "C2": "2 N at 1.32 and 1.33 Å (110° apart) and 1 C at 1.50 Å", "C3, C5, C7 and C8": "1 H at 1.08 Å and 2 C at 1.38 to 1.41 Å (C–C–C 116 to 122°)", "C4 and C6": "1 N at 1.38 to 1.39 Å and 2 C at 1.39 to 1.40 Å", "H1 and H4": "1 N at 1.03 Å, facing 1 O at 1.76 to 1.77 Å (N–H···O 164 to 170°)", "H2, H3, H5 and H6": "1 C at 1.08 Å", "O1, O2, O3 and O4": "1 Cl at 1.44 to 1.46 Å", "N1 and N2": "1 H at 1.03 Å and 2 C at 1.32 to 1.39 Å (C–N–C 108 to 109°)", "Cl": "4 O (1 at 1.44, 1 at 1.45 and 2 at 1.46 Å)", "F1, F2 and F3": "1 C at 1.33 to 1.34 Å"}, "lowest_mixture_of_other_formulas": [{"formula": "CO2", "space_group": "Pa-3", "share_of_atoms": 0.25, "formation_energy_eV_per_atom": -1.384, "structure_is_from": "the Materials Project"}, {"formula": "NH4Cl", "space_group": "P-43m", "share_of_atoms": 0.25, "formation_energy_eV_per_atom": -0.706, "structure_is_from": "the Materials Project"}, {"formula": "C", "share_of_atoms": 0.231}, {"formula": "NH4(HF)3F", "space_group": "R3c", "share_of_atoms": 0.143, "formation_energy_eV_per_atom": -1.365, "structure_is_from": "the Materials Project"}, {"formula": "CF4", "space_group": "C2/c", "share_of_atoms": 0.097, "formation_energy_eV_per_atom": -2.036, "structure_is_from": "the Materials Project"}, {"formula": "N2", "space_group": "P4_2/mnm", "share_of_atoms": 0.03, "formation_energy_eV_per_atom": -0.047, "structure_is_from": "the Materials Project"}], "energy_above_that_mixture_meV_per_atom": 521}, "measured": ["Measured at an unlisted temperature: a = 7.627 Å, b = 9.061 Å, c = 9.384 Å, α = 61.80°, β = 81.98° and γ = 75.85° (Liu, Acta Crystallographica E, 2011; COD 2232254). The relaxed volume is 8.8% smaller. In the measured cell, the relaxed fractional coordinates put every atom but H within 0.26 Å of its measured place, and every H within 0.33 Å. A measured place of H is often rough, above all where it was found with X-rays, which hardly see H and put it too near the atom that it is bonded to.", "Measured: volume 11.54 Å³/atom (293 K, diffraction)."], "notes_on_the_results": {"notes": ["DFT reaches this structure both by itself and after a learned potential has taken the relaxation's first steps. No distortion of lower symmetry was looked for, except any that an order of spins or orbitals brings, so the crystal may be unstable against one.", "Its volume ends 9% smaller than in the measured structure from which it began. The calculation leaves out thermal and zero-point expansion.", "The strongest bonds, judged by their lengths, form separate C₈H₆N₂F₃ and ClO₄ groups, and the shortest contact between those is H–O at 1.76 Å. Between atoms other than H it is O–N at 2.77 Å.", "No moments survive from a start with parallel spins.", "The band gap is direct, at the zone-boundary point k = (0, 0, 0.5). The valence bands are as high at the zone-boundary point k = (0, 0.5, 0.5), to within 0.01 eV. Here k is in the reciprocal axes of the conventional cell."]}, "run_times": {"relaxation_and_ground_state": ["The learned potential PET-MAD, first guess at the structure, which DFT may not use (48 atoms): 22 s on 4 vCPUs (Intel Xeon).", "r²SCAN+rVV10 single point, 2 runs (48 atoms, 3×3×3 k-mesh, spin-polarised): 22 to 28 s each on 16 vCPUs (Intel Xeon).", "r²SCAN+rVV10 relaxation, 4 runs (48 atoms): from 16 s (18 k-points, 9 steps) to 33 s (80 k-points, 2 steps) on 16 vCPUs, summing to 1.7 min.", "r²SCAN+rVV10 single point with band energies, 2 runs (48 atoms, 24 k-points): 12 s (bands at 22 k-points) and 44 s (bands at 93 k-points) on 16 vCPUs (Intel Xeon).", "Together these used 57 vCPU-minutes."]}}